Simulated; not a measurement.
{"formula": "RbAgCeF6", "space_group": "P312", "property": "orbital make-up of the electronic states", "method": {"name": "r²SCAN, with Löwdin's projections of the states", "program": "our DFT code", "known_error": "In our tests on 61 crystals, our DFT code and VASP agreed within 0.05 eV on a centre and 1 point on a share nine times in ten, but another choice of orbitals often changes a share by 10 to 60% of itself, and typically moves a centre by 0.1 eV, or by 0.3 for an early metal's d and 0.7 for a metal's p."}, "notes": ["Our DFT code projects the states on free atoms' orbitals, made orthogonal by Löwdin's method, and our own script averages over energy, so counts and shares are approximate.", "A shell's centre is the mean energy of the middle 80% of its filled states, over all its element's atoms, and its marks are the means around their 10% and 90% points. Its count includes its share of the bonds, so a formally empty shell has one too.", "What a shell has below the lowest energy that is counted, as in the 2s bands of N, O and F, is left out, so its count can be short.", "Energies are from the valence-band top, and states are counted down to −12 eV, or −17 for Rb 4p. A shell may have gaps between its marks, so its centre is a mean and needn't be a level. Weight in a distant band can pull a mark far out, and the centre too.", "The shares of the highest filled and the lowest empty state are means over any states that are degenerate with them. Those within 0.3 eV can differ, since a flatter band nearby can outweigh that state.", "The rest of the states lies in shells that aren't named, such as most elements' outer s, or in no orbital, as between the atoms. Most metals' empty p shells aren't projected on, so their neighbours' counts and shares take in part of that weight.", "The d shell of Ce is wide enough to take in part of the neighbours' states, so its weight in the filled states can be too high.", "These states are calculated without spin–orbit coupling, which would split Ce 4f and Rb 4p.", "The remaining notes are on the crystal's structure and ground state.", "r²SCAN puts Cu's and Ag's filled d levels too high, so such a compound's gap is typically 1 to 2 eV too narrow, and can close."], "structure": {"cell": {"a": 6.191, "c": 5.795}, "sites": [["Rb", "1a", 0, 0, 0], ["Ag", "1d", "1/3", "2/3", 0.5], ["Ce", "1f", "2/3", "1/3", 0.5], ["F", "6l", 0.3818, 0.0345, 0.7077]], "relaxed_in": "r²SCAN", "starting_structure": "a calculated one from the Alexandria database"}, "values": {"filled_shells": {"Rb 4p": {"electrons_per_atom": 6.0, "centre_eV": -8.49, "lower_mark_eV": -8.5, "upper_mark_eV": -8.4}, "Ag 4d": {"electrons_per_atom": 9.9, "centre_eV": -0.58, "lower_mark_eV": -2.4, "upper_mark_eV": 0.0}, "Ce 5d": {"electrons_per_atom": 1.2, "centre_eV": -4.16, "lower_mark_eV": -4.4, "upper_mark_eV": -3.5}, "Ce 4f": {"electrons_per_atom": 0.8, "centre_eV": -3.07, "lower_mark_eV": -3.6, "upper_mark_eV": -1.7}, "F 2p": {"electrons_per_atom": 5.5, "centre_eV": -3.36, "lower_mark_eV": -4.3, "upper_mark_eV": -2.5}}, "shares_within_0.3_eV_of_the_valence_band_top_percent": {"Ag 4d": 80, "F 2p": 17, "Ce 4f": 1, "the rest": 1}, "shares_within_0.3_eV_of_the_conduction_band_bottom_percent": {"Ce 4f": 97, "F 2p": 3}, "shares_of_the_highest_filled_state_percent": {"Ag 4d": 80, "F 2p": 19, "the rest": 1}, "shares_of_the_lowest_empty_state_percent": {"Ce 4f": 100}}, "ground_state": {"method": "r²SCAN", "program": "our DFT code", "energy_above_hull_meV_per_atom": 83, "magnetic_order": "none"}, "notes_on_the_results": {"notes": ["The highest energy at which Rb 4p holds most of the states is −8.44 eV, and the next band begins 3.95 eV above that.", "The remaining notes are on the crystal's structure and ground state.", "The crystal's relaxation began in space group C2 with 9 atoms in the primitive cell, and ended within 0.03 Å of the higher symmetry of space group P312."]}, "run_times": {"this_property": ["Our DFT code, r²SCAN single point with density of states (9 atoms, 5×5×5 k-mesh, 1,210-point k-mesh for the density of states): 67 s on 16 vCPUs (Intel Xeon)."]}}